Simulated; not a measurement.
{"formula": "Cs2Hg3S4", "space_group": "Ibam", "property": "large polarons", "method": {"name": "r²SCAN+rVV10, by Fröhlich's model and Feynman's solution of it, from the band masses, the Born charges and the vibrations at Γ, with the response to a field in r²SCAN", "program": "dft", "known_error": "In our tests on six simple semiconductors and halides, the electrons' coupling lay within 20% of the value that follows from measurements in five (listed by Devreese, arXiv:cond-mat/0004497) and was half of it in CuCl (whose measured phonon we took from memory), and holes, edges of d or f bands and compounds of Pb, Bi or Po weren't tested."}, "notes": ["Spin–orbit coupling is left out. Where an edge is made of the levels of Hg, other than s levels, it can change that carrier's mass severalfold, and the other values change with the mass.", "Masses are in electron masses, at the polar phonons' energy from each band edge, and α is the Fröhlich coupling. The model leaves out short-range forces, which can trap a carrier whatever its α.", "Here k is in the reciprocal vectors of the cell that is given.", "The remaining notes are on the crystal's structure and ground state.", "The gap in r²SCAN+rVV10 is typically 20 to 30% too narrow, by our tests."], "structure": {"cell": {"a": 6.252, "b": 11.627, "c": 14.379}, "sites": [["Cs", "8j", 0.2407, 0.3799, 0], ["Hg", "4a", 0, 0, 0.25], ["Hg", "8g", 0, 0.3431, 0.25], ["S", "16k", 0.2215, 0.1326, 0.1414]], "relaxed_in": "r²SCAN+rVV10", "starting_structure": "a measured one from the Crystallography Open Database"}, "values": {"electron_frohlich_coupling": 2.18, "electron_polaron_binding_meV": 39, "electron_polaron_mass_m_e": 0.47, "hole_frohlich_coupling": null, "hole_polaron_binding_meV": null, "hole_polaron_mass_m_e": null, "mean_longitudinal_polar_phonon_meV": 17}, "ground_state": {"method": "r²SCAN+rVV10", "program": "dft", "energy_above_hull_meV_per_atom": 0, "magnetic_order": "none"}, "notes_on_the_results": {"notes": ["ε∞ is 5.00 and ε₀ is 15.6, and 1/ε∞ − 1/ε₀, as a mean over directions, is 0.133. The longitudinal polar modes that screen most lie between 6 and 43 meV. One mean stands for them only roughly.", "Electrons, at Γ: the conductivity mass is 0.31, and α uses ⟨√m⟩² = 0.31. Summed over the polar modes, α is 2.18, and with a mean phonon of 17 meV the length √(ħ/2mω) is 26.5 Å. The polaron is bound by 39.1 meV, and its mass is 0.47.", "Holes, at a point near k = (0.2, 0, 0): the conductivity mass is 2.5, and α uses ⟨√m⟩² = 2.7. Summed over the polar modes, α is 6.31, and with a mean phonon of 17 meV the length √(ħ/2mω) is 9.0 Å. The polaron is bound by 124 meV, and its mass is 57. With the band's anisotropy, the coupling is taken to add to the polaron's mass as α = 7.58 would in a round band. By direction and band, the masses run from about 1.3 to 4.0 or more, so one mass stands for them only roughly. The polaron's binding and mass are unsure, since so strongly coupled a carrier may well trap itself and hop, which a large polaron's model doesn't describe. None of these numbers for the holes counts as a value, since in r²SCAN+rVV10 another valley at a point near k = (0, 0.33, 0), or a flat stretch of the band, lies within 0.05 eV of their edge, and the model leaves that out."]}, "run_times": {"this_property": ["r²SCAN+rVV10 finite-difference Γ-point phonons with their ground state (18 atoms, 45 k-points): 2.4 min on 16 vCPUs (AMD EPYC).", "r²SCAN DFPT permittivity and Born charges with their ground state (18 atoms, 45 k-points, further k-points of its own for the field's response): 56 s on 16 vCPUs (Intel Xeon).", "r²SCAN+rVV10 single point with band energies, 2 runs (18 atoms, 24 k-points): 16 s (bands at 56 k-points) and 23 s (bands at 99 k-points) on 16 vCPUs (AMD EPYC).", "r²SCAN+rVV10 single point with band energies, 2 runs (18 atoms, 24 k-points): 17 s (bands at 1 k-point) and 19 s (bands at 8 k-points) on 4 vCPUs (Intel Xeon).", "r²SCAN+rVV10 single point with band energies (18 atoms, 24 k-points, bands at 11 k-points): 9 s on 16 vCPUs (AMD EPYC).", "Together these used 68 vCPU-minutes."]}}